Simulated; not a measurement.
{"formula": "Ca5Bi3", "space_group": "P6_3/mcm", "property": "orbital make-up of the electronic states", "method": {"name": "r²SCAN+rVV10, with Löwdin's projections of the states", "program": "our DFT code", "known_error": "In our tests on 61 crystals, our DFT code and VASP agreed within 0.05 eV on a centre and 1 point on a share nine times in ten, but another choice of orbitals often changes a share by 10 to 60% of itself, and typically moves a centre by 0.1 eV, or by 0.3 for an early metal's d and 0.7 for a metal's p."}, "notes": ["Our DFT code projects the states on free atoms' orbitals, made orthogonal by Löwdin's method, and our own script averages over energy, so counts and shares are approximate.", "A shell's centre is the mean energy of the middle 80% of its filled states, over all its element's atoms, and its marks are the means around their 10% and 90% points. Its count includes its share of the bonds, so a formally empty shell has one too.", "Energies are from the Fermi level, and states are counted down to −17 eV. A shell may have gaps between its marks, so its centre is a mean and needn't be a level. Weight in a distant band can pull a mark far out, and the centre too.", "Densities of states are of both spins, and are converged to about 5%, except beside narrow peaks and in dips. Those at the Fermi level are averaged over about 0.1 eV, so beside a steep edge they take in its tail.", "The rest of the states lies in shells that aren't named, such as most elements' outer s, or in no orbital, as between the atoms. Most metals' empty p shells aren't projected on, so their neighbours' counts and shares take in part of that weight.", "The empty d shell of Ca is projected on for the shares, and not for the counts.", "The d shell of Ca is wide enough to take in part of the neighbours' states, so its weight at the Fermi level can be too high.", "These states are calculated without spin–orbit coupling, which would split Bi 6p.", "The remaining notes are on the crystal's structure and ground state.", "r²SCAN+rVV10 can give a metal moments that are too large, or that the real one lacks, and can choose the wrong order."], "caution": "The crystal's structure or ground state is in some doubt; see the notes after the results.", "values": {"filled_shells": {"Bi 6s": {"electrons_per_atom": 1.8, "centre_eV": -11.18, "lower_mark_eV": -11.5, "upper_mark_eV": -10.1}, "Bi 6p": {"electrons_per_atom": 4.9, "centre_eV": -2.65, "lower_mark_eV": -4.0, "upper_mark_eV": -1.4}}, "states_at_the_fermi_level_per_eV_per_atom": 0.1, "mean_states_per_eV_per_atom_in_ranges_from_the_fermi_level": {"−1.5 to 0 eV": 0.24, "−0.3 to 0 eV": 0.071, "0 to 0.3 eV": 0.13, "0 to 1.5 eV": 0.69}, "shares_at_the_fermi_level_percent": {"Ca 3d": 58, "Bi 6p": 11, "Bi 6s": 2, "the rest": 29}, "states_at_the_fermi_level_per_eV_per_atom_of_its_element": {"Ca 3d": 0.096, "Bi 6s": 0.004, "Bi 6p": 0.03}}, "structure": {"cell": {"a": 9.161, "c": 7.05}, "sites": [["Ca", "4d", "1/3", "2/3", 0], ["Ca", "6g", 0.2498, 0, 0.25], ["Bi", "6g", 0.6105, 0, 0.25]], "relaxed_in": "r²SCAN+rVV10", "starting_structure": "a calculated one from the Materials Cloud three-dimensional crystals database, as copied in the data set Massive Atomic Diversity"}, "ground_state": {"method": "r²SCAN+rVV10", "program": "our DFT code", "energy_above_hull_meV_per_atom": 11, "magnetic_order": "ferromagnetic"}, "notes_on_the_results": {"notes": ["Within 1.5 eV of the Fermi level the density of states, per eV and atom and averaged over about 0.1 eV, is highest (1.23) at the upper end of that range. Within 1.5 eV of the Fermi level it is lowest (0.065) at −0.15 eV.", "The remaining notes are on the crystal's structure and ground state.", "The crystal lies 11 meV per atom above another structure of this formula, one from the Materials Project in space group Pnma."]}, "run_times": {"this_property": ["Our DFT code, r²SCAN+rVV10 single point with density of states, 2 runs (16 atoms, 5×5×5 k-mesh, 810-point k-mesh for the density of states, spin-polarised): 83 to 91 s each on 16 vCPUs (AMD EPYC).", "Of these, the runs added for the analysis of the shells (methods run: r²SCAN+rVV10) used 24 vCPU-minutes.", "Of these, the runs added for the analysis of the Fermi level (methods run: r²SCAN+rVV10) used 22 vCPU-minutes.", "A calculation may also rest on runs that weren't added for it."]}}